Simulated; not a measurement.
{"formula": "NbOF3", "space_group": "P4_2/mnm", "property": "electric field gradients and quadrupole couplings", "method": {"name": "r²SCAN+rVV10", "program": "dft", "known_error": "In our tests on 74 crystals, 83 quadrupole couplings of various elements lay typically 10% from the measured ones, and within 25% four times in five, though small ones can be far off."}, "notes": ["The gradients are for atoms at rest. Vzz is the tensor's principal value of largest size. A coupling is the size of eQVzz/h, for the isotope's tabulated quadrupole moment Q (Stone, IAEA, INDC(NDS)-0833, 2021). A site's number counts its element's sites in the structure's order.", "The remaining notes are on the crystal's structure and ground state.", "In a wide-gap oxide of Ti, V, Nb, Ta, Mo or W, the gap in r²SCAN+rVV10 is typically 0 to 15% below the measured edge of absorption, by our tests."], "values": {"sites": {"Nb": {"Vzz_1e21_V_per_m2": -17.3, "asymmetry": 0.11, "Vzz_axis": "along c (towards a neighbouring O)", "isotope": "93Nb", "quadrupole_coupling_size_MHz": 134, "highest_NQR_line_MHz": 22.2}, "O": {"Vzz_1e21_V_per_m2": 1.37, "asymmetry": 0.5, "isotope": "17O", "quadrupole_coupling_size_MHz": 0.847, "highest_NQR_line_MHz": 0.243}, "F1": {"Vzz_1e21_V_per_m2": -7.43, "asymmetry": 0.67}, "F2": {"Vzz_1e21_V_per_m2": 4.15, "asymmetry": 0.73}}}, "structure": {"cell": {"a": 8.324, "c": 3.788}, "sites": [["Nb", "4f", 0.1461, 0.1461, 0], ["O", "4g", 0.3744, 0.6256, 0], ["F", "4g", 0.1042, 0.8958, 0], ["F", "8i", 0.1226, 0.3656, 0]], "relaxed_in": "r²SCAN+rVV10", "starting_structure": "a calculated one from the Materials Project"}, "ground_state": {"method": "r²SCAN+rVV10", "program": "dft", "energy_above_hull_meV_per_atom": 64, "magnetic_order": "none"}, "notes_on_the_results": {"notes": ["By Löwdin's projections, Nb's d orbitals hold 2.78 electrons, and dxy + dx²−y² − (dxz + dyz)/2 − dz² is −0.21, with z along the axis of Vzz. These counts move charge from anions to cations, so they compare only between sites with like neighbours, and to about 0.03 electron. A positive imbalance makes Vzz more positive, but uneven p orbitals, which aren't counted, often outweigh it.", "The remaining notes are on the crystal's structure and ground state.", "The crystal lies 64 meV per atom above another structure of this formula, one from our own calculations in space group Cmcm."]}, "run_times": {"this_property": ["r²SCAN+rVV10 single point with electric field gradients (20 atoms, 160 k-points): 24 s on 4 vCPUs (Intel Xeon).", "r²SCAN+rVV10 single point (20 atoms, 160 k-points): 36 s on 4 vCPUs (Intel Xeon).", "Together these used 4.0 vCPU-minutes."]}}